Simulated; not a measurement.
{"formula": "Ca3Cu", "space_group": "Pnma", "property": "relaxed structure and formation energy", "method": {"name": "r²SCAN", "program": "dft", "known_error": "On alloys and other crystals with few anions or none in our tests, it missed measured formation enthalpies by 0.05 eV per atom and volumes by 1.5% on average. Its competing phases and elements may have used any of our builds. Put on one zero, their energies agreed within 0.13 meV per atom in nine of ten, but about one magnetic run in fifty ended in another state."}, "notes": ["A learned potential took the relaxation's first steps, and DFT finished it. No distortion of lower symmetry was looked for, except any that an order of spins or orbitals brings, so the crystal may be unstable against one.", "The hull is built from a list of measured and predicted phases of these elements, in the same method. Most of those were relaxed by a learned potential and then loosely by DFT, which in a few left the potential's cell as it was.", "In our tests the cohesive energies of 22 transition metals missed by 0.4 eV per atom on average, and a compound carries its elements' errors in proportion.", "The states at the Fermi level are averaged over about 0.1 eV.", "A label such as Ca1 counts that element's sites, in the structure's order.", "The formation energy is relative to fcc Ca and fcc Cu.", "Our list of phases has no other structure of this formula, so none was compared."], "structure": {"cell": {"a": 7.634, "b": 10.069, "c": 6.785}, "sites": [["Ca", "4c", 0.04, 0.25, 0.1496], ["Ca", "8d", 0.174, 0.0676, 0.6677], ["Cu", "4c", 0.3794, 0.25, 0.9496]], "relaxed_in": "r²SCAN", "before_relaxation": {"source": "a calculated one from the Alexandria database", "space_group": "Pnma", "cell": {"a": 7.708, "b": 10.004, "c": 6.732}, "sites": [["Ca", "4c", 0.0383, 0.25, 0.1471], ["Ca", "8d", 0.1751, 0.0657, 0.6636], ["Cu", "4c", 0.3779, 0.25, 0.9471]]}}, "values": {"formation_energy_eV_per_atom": -0.035, "energy_above_hull_meV_per_atom": 28, "cohesive_energy_eV_per_atom": 2.57, "band_gap_eV": 0.0, "states_at_fermi_level_per_eV_per_atom": 0.87, "unenhanced_sommerfeld_coefficient_mJ_per_K2_per_mol_of_atoms": 2.06, "density_g_per_cm3": 2.34, "volume_Å3_per_atom": 32.6, "magnetic_order": "none", "dimensions_of_bonding": 3, "is_polar": false, "nearest_neighbours_Å": {"Ca–Cu": 2.92}, "neighbours": {"Ca1": "2 Cu at 2.92 and 2.98 Å (142° apart) and 12 Ca at 3.80 to 4.10 Å", "Ca2": "3 Cu (1 at 3.01, 1 at 3.08 and 1 at 3.55 Å, the nearest two 100° apart) and 11 Ca at 3.67 to 4.10 Å", "Cu": "8 Ca (6 at 2.92 to 3.08 and 2 at 3.55 Å)"}, "lowest_mixture_of_other_formulas": [{"formula": "Ca2Cu", "space_group": "Pnma", "share_of_atoms": 0.75, "formation_energy_eV_per_atom": -0.084, "structure_is_from": "the Materials Project"}, {"formula": "Ca", "share_of_atoms": 0.25}], "energy_above_that_mixture_meV_per_atom": 28}, "notes_on_the_results": {"notes": ["The relaxed crystal is itself among the listed phases, one built by analogy with a form of Ca₃Au.", "No lower state came from starting with parallel or opposed spins. The first, coarse run had moments, which died in the relaxation."]}, "run_times": {"relaxation_and_ground_state": ["The learned potential PET-MAD, first guess at the structure, which DFT may not use (16 atoms): 14 s on 4 vCPUs (AMD EPYC).", "r²SCAN single point, 2 runs (16 atoms): 19 s (72 k-points, light settings) and 59 s (24 k-points, spin-polarised) on 4 vCPUs (AMD EPYC).", "r²SCAN single point, 9 runs (16 atoms): from 14 s (180 k-points) to 46 s (72 k-points, spin-polarised, light settings) on 16 vCPUs (AMD EPYC), summing to 3.9 min.", "r²SCAN relaxation (16 atoms, 72 k-points, spin-polarised, 4 steps): 60 s on 16 vCPUs (AMD EPYC).", "r²SCAN single point with band energies (16 atoms, 96 k-points, bands at 114 k-points): 22 s on 16 vCPUs (AMD EPYC).", "Together these used 90 vCPU-minutes."]}}